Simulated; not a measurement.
{"formula": "SrCaTeSe", "space_group": "R3m", "property": "point defect", "of": {"defect": "F on Te's site"}, "method": {"name": "r²SCAN+rVV10 supercell at one k-point, searched from several starting structures in PBEsol, corrected for its size, and set against HSE06's band edges", "program": "VASP 6.6.1, with our DFT code for the band edges and the permittivity, and pydefect 0.10.1 for the correction"}, "notes": ["Charges from +1 to −1 were calculated, in a supercell of 48 atoms whose images lie 11.8 Å apart. There, at one mean-value k-point, away from Γ, VASP relaxed eleven defect structures with PBEsol, and then, with r²SCAN+rVV10, the best at each charge that the defect held. A relaxation stops, often at its first step in the second functional, once it is predicted to gain under 4 meV more in the first or 8 meV in the second, and that gain is counted. One that runs out of steps may have up to 50 meV left. The size correction (after Kumagai and Oba) uses a static permittivity of 10.8 to 10.9 by axis.", "The remaining notes are on the crystal's structure and ground state.", "The gap in r²SCAN+rVV10 is typically 20 to 30% too narrow, by our tests.", "With spin–orbit coupling a gap in r²SCAN+rVV10 is usually too narrow, so it needn't be nearer the real one than the gap without."], "caution": "Some of these results are doubtful; see the notes after them.", "structure": {"cell": {"a": 4.442, "c": 21.86}, "sites": [["Sr", "3a", 0, 0, 0], ["Ca", "3a", 0, 0, 0.4895], ["Te", "3a", 0, 0, 0.2401], ["Se", "3a", 0, 0, 0.7486]], "relaxed_in": "r²SCAN+rVV10", "starting_structure": "a calculated one from the Alexandria database"}, "values": {"host_band_gap_eV": 2.41, "stable_charges": [1, 0], "transition_levels": [{"charges": "+1/0", "above_valence_band_eV": 2.16, "below_conduction_band_eV": 0.25}], "formation_energy_with_fermi_level_at_valence_band_top_eV": {"+1": -1.19, "0": 0.98, "-1": 3.88}, "formation_energy_with_fermi_level_in_mid_gap_eV": 0.02, "growth_for_these_energies": {"favours_the_defect": "most", "chemical_potentials_from_elements_at_0_K_eV": {"F": -6.43, "Te": -3.98}, "in_equilibrium_with": ["the phases into which the crystal would decompose, in its place", "elemental Ca", "solid CaSe from the Materials Project", "solid SrTe from the Materials Project", "solid CaF₂ from the Materials Project", "solid SrSe from the Materials Project"]}, "unpaired_electrons": {"+1": 0, "0": 1}, "capture_of_a_carrier": {"charge_before": 0, "captures": "hole", "zero_phonon_line_eV": 2.16, "relaxation_energy_eV": 0.7, "mean_phonon_energy_meV": 22, "huang_rhys_factor": 32.4, "classical_barrier_to_nonradiative_capture_eV": 0.76, "emission_peak_if_radiative_eV": 1.46, "emission_width_at_300_K_eV": 0.46}}, "ground_state": {"method": "r²SCAN+rVV10", "program": "our DFT code", "energy_above_hull_meV_per_atom": 42, "magnetic_order": "none"}, "notes_on_the_results": {"notes": ["Aligned by the mean electrostatic potential, HSE06's valence-band top lies 0.25 eV below r²SCAN+rVV10's, and its conduction-band bottom 0.17 eV above r²SCAN+rVV10's, whose gap is 1.98 eV with the supercell's settings. These values leave out spin–orbit coupling, which narrows the ground state's gap by 0.24 eV. Unless it is said below, a deep level stays put while those edges move, so its depth changes by that edge's shift.", "No negative state was found to be stable in the gap (though the crossing (0/−1) lies only 0.50 eV inside the conduction band).", "At a charge of +1, it has 3 Sr at 2.47 Å, where Te had 3 Ca at 3.15 Å and 3 Sr at 3.28 Å (of which 3 Ca are now 4.34 Å away), and lies 1.4 Å off the site. At a charge of 0, with one unpaired electron and 62% of the atoms' spin on three Ca and one F, it has 3 Sr at 2.42 Å, where Te had 3 Ca at 3.15 Å and 3 Sr at 3.28 Å (of which 3 Ca are now 4.34 Å away), and lies 1.6 Å off the site.", "At a charge of −1 it or the atoms near it can rearrange, but the best such structure that was found misses being stable by 0.50 eV where it comes nearest: it has 3 Sr at 2.38 Å, where Te had 3 Ca at 3.15 Å and 3 Sr at 3.28 Å (of which 3 Ca are now 4.63 Å away), and lies 2.1 Å off the site.", "These energies put the crystal 42 meV per atom above its competing phases of other formulas, so it is taken as level with them, which narrows the chemical potentials' range or fixes them.", "At a charge of 0 the defect can capture a hole from the valence-band top, which frees 2.16 eV. The atoms then move, by 3.7 amu^½ Å in mass-weighted distance, and give 0.70 eV to phonons, so the emission peaks at 1.46 eV. Of that relaxation, 0.19 eV is the correction for the cell's size, mostly for the ions' polarisation beyond it. The motion and its forces are only those within the cell. By the forces that set off that motion, the phonons' mean energy is 22 meV, and so the Huang–Rhys factor is 32. That makes the band 0.29 eV wide at half its height in the cold, and 0.46 eV at 300 K. The two states' parabolas cross 0.76 eV up, which is the classical barrier to capture without light. Any error in HSE06's gap passes into these energies. Stiff modes rule the phonons' mean energy, so the Huang–Rhys factor is a lower bound. In our tests in GaN, this method's emission peaks were 0.15 to 0.9 eV too low.", "At a charge of −1 the extra electrons spread widely from each of the search's usual starting structures that settled in PBEsol, whose conduction band lies too low. So four distorted starting structures were relaxed again at a k-point where that band lies 0.27 eV higher. The lowest structure that kept those electrons localised was relaxed in r²SCAN+rVV10 at the usual k-point, and kept them there too.", "F₂ is taken as no richer than at 1000 K and 1 bar, and all else is at 0 K. With the Fermi level less than 1.19 eV above the valence-band top its energy is below zero, so it would form until it had pushed the Fermi level back.", "Only the nearest neighbours are listed, so longer bonds may be left out. HSE06 often makes so wide a gap too narrow, by a few tenths of an eV or, in the widest, by over 2 eV, so levels may lie further from one edge or both than is given, and one just inside the true gap may be missed. The edges' error also passes into the formation energies of charged states, and of those with a shallow or localised carrier."], "on_the_method": {"known_error": "Twenty donors' levels were 0.15 eV from measured ones on average, but the seven deeper than 0.1 eV were 0.4 off and the worst 1.4; formation energies were 0.5 eV off for Schottky and Frenkel pairs, nearly all in halides, and a like calculation of neutral oxygen vacancies was 0.8 eV off."}}, "run_times": {"this_property": ["Our DFT code, r²SCAN single point, 2 runs (4 atoms): 6 s (108 k-points) and 10 s (338 k-points) on 4 vCPUs (AMD EPYC).", "Our DFT code, r²SCAN single point with band energies, 2 runs (4 atoms, 108 k-points): 8 s (bands at 8 k-points) and 13 s (bands at 69 k-points) on 4 vCPUs (AMD EPYC).", "Our DFT code, HSE06 single point (4 atoms, 108 k-points): 14 s on 16 vCPUs (AMD EPYC).", "Our DFT code, r²SCAN single point with band energies (4 atoms, 196 k-points, bands at 4 k-points): 7 s on 4 vCPUs (AMD EPYC).", "Our DFT code, r²SCAN DFPT Γ-point phonons, permittivity and Born charges with their ground state (4 atoms, 108 k-points, further k-points of its own for the field's response): 47 s on 4 vCPUs (AMD EPYC).", "pydefect, finite-size charge corrections, 13 runs: 1 to 3 s each on 4 vCPUs (AMD EPYC), summing to 26 s.", "Its runs, timed or not, include those on the perfect crystal, and any on an element, but not those behind its hull of competing phases."]}}